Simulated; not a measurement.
{"formula": "NiIn4", "space_group": "Im-3m", "property": "plasma frequency and Fermi velocity", "method": {"name": "r²SCAN", "program": "The DFT code and BoltzTraP2 26.3.1", "known_error": "In our tests on 28 metals, its plasma frequencies missed the measured ones by 13% in the median and were mostly too high, most of all in the magnets Fe and FeSn, at 1.7 and 2.6 times the measured."}, "notes": ["BoltzTraP2 interpolated the bands from 455 irreducible k-points. The sums over the Fermi surface are at 300 K, without spin–orbit coupling. The plasma frequency is Drude's, unscreened. All electrons are taken to have one mean free path λ, which isn't calculated. Correlations that make electrons heavier are left out."], "values": {"plasma_frequency_eV": 7.58, "rms_fermi_velocity_1e5_m_per_s": 10.3, "resistivity_times_mean_free_path_1e-16_ohm_m2": 9.1}, "structure": {"cell": {"a": 6.112}, "sites": [["Ni", "2a", 0, 0, 0], ["In", "8c", 0.25, 0.25, 0.25]], "relaxed_in": "r²SCAN", "starting_structure": "a calculated one from the Alexandria database"}, "ground_state": {"method": "r²SCAN", "program": "dft", "energy_above_hull_meV_per_atom": 55, "magnetic_order": "none"}, "notes_on_the_results": {"notes": ["On their own k-mesh, these sums have 0.47 states per eV and atom at the Fermi level."]}, "run_times": {"this_property": ["r²SCAN single point with band energies, 6 runs (5 atoms, 8×8×8 k-mesh): from 5 s (bands at 84 k-points) to 23 s (bands at 320 k-points) on 4 vCPUs, summing to 81 s.", "r²SCAN single point with band energies (5 atoms, 8×8×8 k-mesh, bands at 455 k-points): 8 s on 16 vCPUs (AMD EPYC).", "BoltzTraP2, band interpolation and Boltzmann transport, 4 runs (5 atoms, 6 bands): from 11 s (195 irreducible k-points) to 18 s (455 irreducible k-points) on 4 vCPUs (AMD EPYC), summing to 58 s.", "Together these used 11 vCPU-minutes."]}}